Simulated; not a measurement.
{"formula": "Mo(SO4)2", "space_group": "P-1", "property": "magnetic ordering temperature, exchange couplings and magnons", "method": {"name": "r²SCAN+U+rVV10 (U = 2.7 eV on Mo) fit to collinear orders' energies, with a classical Monte Carlo", "program": "The DFT code and UppASD 6.0.2", "known_error": "On oxides and fluorides with a U it was mostly too low, and came within a quarter of the measured ordering temperature for 7 of 9 in our first test but only 1 of 11 in a second, where it gave 0.1 to 2 times the measured one, and it was far too high for a ferromagnetic iodide."}, "notes": ["These values belong to the calculated collinear order, which may well not be the real one, and another order would have others.", "The couplings are from the energies of collinear orders, with the relaxed crystal held. 14 runs were made, in cells of up to 22 atoms. The k-meshes have 32 to 36 points.", "They are fitted to E = −Σ J e·e over pairs of unit vectors, so a positive J favours parallel spins. There are 7 couplings, out to 7.9 Å, which take in those of longer bonds. They have as many terms as there are energies, so nothing tests the fit.", "The Curie–Weiss temperature is much rougher than an ordering temperature, and can have the wrong sign where couplings compete.", "A coupling's neighbours are the number of such pairs that an atom of its first site has, on average.", "With the same couplings, quantum spins S would have mean-field and Curie–Weiss temperatures (S + 1)/S times as large as these classical ones.", "With a U the couplings and magnons may still be too strong. Classical spins order too low, which can hide that in the temperature.", "The remaining notes are on the crystal's structure and ground state.", "r²SCAN+U+rVV10 can choose the wrong magnetic order, or give one to a crystal that really has none.", "With a U, an order of the d orbitals can distort a crystal far more than it really does."], "caution": "Some of these results are doubtful; see the notes after them.", "structure": {"cell": {"a": 4.739, "b": 5.677, "c": 5.852, "alpha": 66.71, "beta": 80.95, "gamma": 81.1}, "sites": [["Mo", "1a", 0, 0, 0], ["S", "2i", 0.3355, 0.1943, 0.2029], ["O", "2i", 0.2197, 0.3006, 0.9454], ["O", "2i", 0.2211, 0.9353, 0.3111], ["O", "2i", 0.2527, 0.3565, 0.339], ["O", "2i", 0.3432, 0.8486, 0.8365]], "relaxed_in": "r²SCAN+U+rVV10 (U = 2.7 eV on Mo)", "starting_structure": "a calculated one from the Alexandria database"}, "values": {"curie_temperature_K": null, "mean_field_temperature_K": 55, "curie_weiss_temperature_K": 55, "model_keeps_the_order": true, "magnon_bandwidth_meV": 29, "spin_wave_stiffness_meV_Å2": 7.4, "exchange_stiffness_pJ_per_m": 0.04, "mean_spins_with_what_they_induce_μB": {"Mo": 2.0}, "chief_couplings": [{"pair": "Mo–Mo", "distance_Å": 4.74, "neighbours": 2, "J_meV": 7.03}, {"pair": "Mo–Mo", "distance_Å": 5.68, "neighbours": 2, "J_meV": 0.08}, {"pair": "Mo–Mo", "distance_Å": 5.85, "neighbours": 2, "J_meV": 0.02}, {"pair": "Mo–Mo", "distance_Å": 6.34, "neighbours": 2, "J_meV": 0.0}, {"pair": "Mo–Mo", "distance_Å": 6.81, "neighbours": 2, "J_meV": 0.0}, {"pair": "Mo–Mo", "distance_Å": 6.93, "neighbours": 2, "J_meV": 0.02}, {"pair": "Mo–Mo", "distance_Å": 7.89, "neighbours": 2, "J_meV": 0.0}]}, "ground_state": {"method": "r²SCAN+U+rVV10", "program": "dft", "energy_above_hull_meV_per_atom": 31, "magnetic_order": "ferromagnetic", "kind_of_order_is_decided_in_this_method": false}, "notes_on_the_results": {"notes": ["All of one atom's couplings add up to: Mo +14.3 meV.", "In the model this order is stable against every small turn, so no spiral, canting or other order lies lower.", "In a classical Monte Carlo (UppASD) it orders at 9.4 K, against 55 K in mean field. Its couplings of over a twentieth of the strongest join the spins only into chains. The Monte Carlo's figure then rests on what little holds the order together, and on the shape of the sample that was simulated, so it isn't given as a value. Whether and where the real crystal orders would also depend on quantum fluctuations and on the anisotropy, which is left out.", "The magnons are from linear spin-wave theory without anisotropy. Their stiffness is the geometric mean of three principal values that run from 0.93 to 160 meV Å².", "The remaining notes are on the crystal's structure and ground state.", "The crystal's relaxation began in space group C2/m with 11 atoms in the primitive cell, and didn't keep that symmetry.", "The magnetic order is undecided, since the lowest states are too close to rank with confidence.", "The gap depends on the order: in r²SCAN+U+rVV10 and on the same k-points, another state, with opposed spins and no net moment, has a gap that is 0.06 eV wider.", "The gap in r²SCAN+U+rVV10 may be too narrow, but a U on Mo or W can also open a gap in a crystal that is really a metal."]}, "run_times": {"this_property": ["r²SCAN+U+rVV10 single point, 14 runs (22 atoms, spin-polarised): from 8 s to 11 s (both of those: 32 k-points) on 16 vCPUs (AMD EPYC), summing to 2.3 min.", "UppASD, classical Heisenberg Monte Carlo temperature scan with the model's ground state and spin waves (1 spin and 7 couplings per cell, supercells of some thousands of spins): 21 s on 16 vCPUs (AMD EPYC).", "Together these used 42 vCPU-minutes."]}}